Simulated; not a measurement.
{"formula": "Ra4CaSe5", "space_group": "R-3m", "property": "relaxed structure and formation energy", "method": {"name": "r²SCAN+rVV10", "program": "dft", "known_error": "On compounds with a large volume per atom in our tests, it missed measured formation enthalpies by 0.06 eV per atom and volumes by 1.7% on average."}, "notes": ["A learned potential took the relaxation's first steps, and DFT finished it. No distortion of lower symmetry was looked for, except any that an order of spins or orbitals brings, so the crystal may be unstable against one.", "The values with spin–orbit coupling rest on a further run, with no atom moved. All the others leave it out.", "The hull is built from a list of measured and predicted phases of these elements, in the same method. Most of those were relaxed by a learned potential and then loosely by DFT, which in a few left the potential's cell as it was.", "A label such as Ra1 counts that element's sites, in the structure's order.", "The formation energy is relative to bcc Ra, fcc Ca and trigonal Se.", "Our list of phases has no other structure of this formula, so none was compared.", "Nearly all the compounds of Ra from which the hull is built are copies of like elements' compounds, so a missing competing phase is likelier than usual.", "Radium has no stable isotope, so this crystal is radioactive.", "The gap in r²SCAN+rVV10 is typically 20 to 30% too narrow, by our tests.", "With spin–orbit coupling a gap in r²SCAN+rVV10 is usually too narrow, so it needn't be nearer the real one than the gap without."], "structure": {"cell": {"a": 4.678, "c": 57.703}, "sites": [["Ra", "6c", 0, 0, 0.2017], ["Ra", "6c", 0, 0, 0.395], ["Ca", "3a", 0, 0, 0], ["Se", "3b", 0, 0, 0.5], ["Se", "6c", 0, 0, 0.0967], ["Se", "6c", 0, 0, 0.3066]], "relaxed_in": "r²SCAN+rVV10", "before_relaxation": {"source": "a guess, made by putting other elements into another crystal's structure, with its cell estimated from like compounds, by learned potentials and a fit to DFT's volumes", "space_group": "R-3m", "cell": {"a": 4.721, "c": 57.925}, "sites": [["Ra", "6c", 0, 0, 0.2019], ["Ra", "6c", 0, 0, 0.3946], ["Ca", "3a", 0, 0, 0], ["Se", "3b", 0, 0, 0.5], ["Se", "6c", 0, 0, 0.0967], ["Se", "6c", 0, 0, 0.3073]]}}, "values": {"formation_energy_eV_per_atom": -2.226, "energy_above_hull_meV_per_atom": 42, "cohesive_energy_eV_per_atom": 4.47, "band_gap_eV": 2.38, "gap_is_direct": false, "least_direct_gap_eV": 2.62, "density_g_per_cm3": 6.1, "volume_Å3_per_atom": 36.45, "magnetic_order": "none", "formation_energy_with_spin_orbit_eV_per_atom": -2.227, "band_gap_with_spin_orbit_eV": 2.26, "least_direct_gap_with_spin_orbit_eV": 2.4, "dimensions_of_bonding": 3, "is_polar": false, "nearest_neighbours_Å": {"Ca–Se": 3.11, "Ra–Se": 3.37}, "neighbours": {"Ra1": "6 Se at 3.37 Å [RaSe₆ octahedron]", "Ra2": "6 Se at 3.37 Å [RaSe₆ octahedron]", "Ca": "6 Se at 3.11 Å [CaSe₆ octahedron, angles 82 to 98°]", "Se1": "6 Ra at 3.37 Å", "Se2": "6 Ra at 3.37 Å", "Se3": "3 Ca at 3.11 Å and 3 Ra at 3.37 Å"}, "lowest_mixture_of_other_formulas": [{"formula": "RaSe", "space_group": "Fm-3m", "share_of_atoms": 0.8, "formation_energy_eV_per_atom": -2.251, "structure_is_by_analogy": true}, {"formula": "CaSe", "space_group": "Fm-3m", "share_of_atoms": 0.2, "formation_energy_eV_per_atom": -2.337, "structure_is_from": "the Materials Project"}], "energy_above_that_mixture_meV_per_atom": 42}, "notes_on_the_results": {"notes": ["Through its 6 Se, Ra1 shares edges with 12 Ra, and corners with 6 Ra (Ra–Se–Ra 180°). Through its 6 Se, Ra2 shares edges with 9 Ra and 3 Ca, and corners with 3 Ra (Ra–Se–Ra 180°) and 3 Ca. Through its 6 Se, Ca shares edges with 6 Ra and 6 Ca, and corners with 6 Ra.", "The relaxed crystal is itself among the listed phases, one built by analogy with a form of Ba₄CaSe₅.", "No moments survive from a start with parallel spins.", "The band gap is indirect, from Γ to the zone-boundary point k = (0, 0.5, 1). The least direct gap lies at the zone-boundary point k = (0, 0.5, 1). Here k is in the reciprocal axes of the conventional cell."]}, "run_times": {"relaxation_and_ground_state": ["The learned potential PET-MAD, first guess at the structure, which DFT may not use (10 atoms): 9 s on 4 vCPUs (AMD EPYC).", "r²SCAN+rVV10 single point, 2 runs (10 atoms, 25 k-points): 43 s and 1.8 min (spin-polarised) on 4 vCPUs (Intel Xeon).", "r²SCAN+rVV10 relaxation (10 atoms, 25 k-points, 7 steps): 3.9 min on 4 vCPUs (Intel Xeon).", "r²SCAN+rVV10 relaxation (10 atoms, 128 k-points, 2 steps): 25 s on 16 vCPUs (Intel Xeon).", "r²SCAN+rVV10 single point with band energies, 3 runs (10 atoms, 25 k-points): from 58 s (bands at 21 k-points) to 91 s (bands at 39 k-points) on 4 vCPUs (Intel Xeon), summing to 3.6 min.", "r²SCAN+rVV10+SOC single point with band energies, 2 runs (10 atoms, 25 k-points): 63 s (bands at 9 k-points) and 3.5 min (with a search for the band edges over many further k-points) on 16 vCPUs.", "Together these used 2.0 vCPU-hours."]}}